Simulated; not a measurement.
{"series": "Exchange of hydroxide, oxide or water for C₆H₅NO₂, to give Ge(IV) with 1 × picolinate, at a net charge of q", "what_changes": "the net charge q, by protons", "about": "These values are gathered from the members' own records, and the series may have further members that aren't given here. A pair of members is compared in the methods that have both. The methods disagree on it if two put it in opposite orders, each by more than any stated margin, and it's otherwise too close to tell if one is within that margin. Signs are counted likewise. A percentage is null where the mean size is within the margin. Agreement between methods doesn't show that they're right.", "quantities": [{"quantity": "log₁₀ K of exchange, with 12 outer waters", "methods_and_checks": ["Single points in def2-TZVPD and SMD water, with any CCSD(T) in a local approximation (DLPNO) and near its basis limit, on B3LYP-D4's structures and vibrations of the lowest forms that a learned potential proposed, at 25 °C. Any CCSD(T) has ωB97M-V's outer waters. All methods share their arrangements, which scatter by about 6 kJ/mol a solute, so small differences between members may be chance. We found too few measured constants of this sort to check it. As a rough guide, this is the check of our binding constants. Against 553 binding constants that were measured, or follow from measured constants, ωB97M-V's values with 12 outer waters were 2.5 powers of ten off on average (50% of their mean size), with a mean error of +1.8."], "members": [{"member": "q = 0", "note": "[Ge(OH)₄] + C₆H₅NO₂ ⇌ [Ge(C₆H₄NO₂)(OH)₃(H₂O)].", "ωB97M-V": 4.0, "PBE0-D3(BJ)": 1.4, "r²SCAN-D4": 3.6, "CCSD(T)": 1.0}, {"member": "q = −1", "note": "[Ge(OH)₅]⁻ + C₆H₅NO₂ ⇌ [Ge(C₆H₄NO₂)(OH)₄]⁻ + H₂O.", "ωB97M-V": 7.0, "PBE0-D3(BJ)": 5.9, "r²SCAN-D4": 5.8, "CCSD(T)": 5.8}, {"member": "q = −2", "note": "[Ge(OH)₆]²⁻ + C₆H₅NO₂ ⇌ [Ge(C₆H₄NO₂)(OH)₅]²⁻ + H₂O.", "ωB97M-V": 1.9, "PBE0-D3(BJ)": 0.6, "r²SCAN-D4": -0.6, "CCSD(T)": 3.5}], "agreement": {"margin": 0.5, "all methods": {"on_each_member's_sign": {"agree": 2, "disagree": 1}, "on_each_pair's_order": {"agree": 2, "disagree": 1}}, "PBE0-D3(BJ) against ωB97M-V": {"on_each_member's_sign": {"agree": 3, "disagree": 0}, "on_each_pair's_order": {"agree": 3, "disagree": 0}, "mean_difference": -1.67, "mean_absolute_difference_as_percent_of_the_mean_size": 38.8, "mean_absolute_difference_in_changes_between_members_as_percent_of_their_mean_size": 29.4}, "r²SCAN-D4 against ωB97M-V": {"on_each_member's_sign": {"agree": 2, "disagree": 1}, "on_each_pair's_order": {"agree": 3, "disagree": 0}, "mean_difference": -1.37, "mean_absolute_difference_as_percent_of_the_mean_size": 31.8, "mean_absolute_difference_in_changes_between_members_as_percent_of_their_mean_size": 41.2}, "CCSD(T) against ωB97M-V": {"on_each_member's_sign": {"agree": 3, "disagree": 0}, "on_each_pair's_order": {"agree": 2, "disagree": 1}, "mean_difference": -0.867, "mean_absolute_difference_as_percent_of_the_mean_size": 45.0, "mean_absolute_difference_in_changes_between_members_as_percent_of_their_mean_size": 90.2}}}, {"quantity": "log₁₀ K of exchange, with no outer waters", "methods_and_checks": ["Single points in def2-TZVPD and SMD water, with any CCSD(T) in a local approximation (DLPNO) and near its basis limit, on B3LYP-D4's structures and vibrations of the lowest forms that a learned potential proposed, at 25 °C. Each species' form was chosen by ωB97M-V, allowing for outer waters, and so needn't be its lowest without them, or in another method. We found too few measured constants of this sort to check it. As a rough guide, this is the check of our binding constants. Against 553 binding constants that were measured, or follow from measured constants, ωB97M-V's values with no outer waters were 9.3 powers of ten off on average (185% of their mean size), with a mean error of +9.3."], "members": [{"member": "q = 0", "note": "[Ge(OH)₄] + C₆H₅NO₂ ⇌ [Ge(C₆H₄NO₂)(OH)₃(H₂O)].", "ωB97M-V": -1.3, "PBE0-D3(BJ)": -2.7, "r²SCAN-D4": -1.1, "LC-ωPBE-D3(BJ)": -2.7, "CCSD(T)": -4.2}, {"member": "q = −1", "note": "[Ge(OH)₅]⁻ + C₆H₅NO₂ ⇌ [Ge(C₆H₄NO₂)(OH)₄]⁻ + H₂O.", "ωB97M-V": 5.1, "PBE0-D3(BJ)": 4.2, "r²SCAN-D4": 4.5, "LC-ωPBE-D3(BJ)": 4.6, "CCSD(T)": 4.0}, {"member": "q = −2", "note": "[Ge(OH)₆]²⁻ + C₆H₅NO₂ ⇌ [Ge(C₆H₄NO₂)(OH)₅]²⁻ + H₂O.", "ωB97M-V": 6.4, "PBE0-D3(BJ)": 6.0, "r²SCAN-D4": 5.6, "LC-ωPBE-D3(BJ)": 5.6, "CCSD(T)": 8.0}], "agreement": {"margin": 0.5, "all methods": {"on_each_member's_sign": {"agree": 3, "disagree": 0}, "on_each_pair's_order": {"agree": 3, "disagree": 0}}, "PBE0-D3(BJ) against ωB97M-V": {"on_each_member's_sign": {"agree": 3, "disagree": 0}, "on_each_pair's_order": {"agree": 3, "disagree": 0}, "mean_difference": -0.9, "mean_absolute_difference_as_percent_of_the_mean_size": 21.1, "mean_absolute_difference_in_changes_between_members_as_percent_of_their_mean_size": 13.0}, "r²SCAN-D4 against ωB97M-V": {"on_each_member's_sign": {"agree": 3, "disagree": 0}, "on_each_pair's_order": {"agree": 3, "disagree": 0}, "mean_difference": -0.4, "mean_absolute_difference_as_percent_of_the_mean_size": 12.5, "mean_absolute_difference_in_changes_between_members_as_percent_of_their_mean_size": 13.0}, "LC-ωPBE-D3(BJ) against ωB97M-V": {"on_each_member's_sign": {"agree": 3, "disagree": 0}, "on_each_pair's_order": {"agree": 3, "disagree": 0}, "mean_difference": -0.9, "mean_absolute_difference_as_percent_of_the_mean_size": 21.1, "mean_absolute_difference_in_changes_between_members_as_percent_of_their_mean_size": 11.7}, "CCSD(T) against ωB97M-V": {"on_each_member's_sign": {"agree": 3, "disagree": 0}, "on_each_pair's_order": {"agree": 3, "disagree": 0}, "mean_difference": -0.8, "mean_absolute_difference_as_percent_of_the_mean_size": 43.8, "mean_absolute_difference_in_changes_between_members_as_percent_of_their_mean_size": 58.4}}}, {"quantity": "the product's shortest bond from the centre to that ligand, in Å", "methods_and_checks": ["B3LYP-D4 in C-PCM water, with no outer waters. Each species' form was chosen by ωB97M-V, allowing for outer waters, and so needn't be its lowest without them, or in another method."], "members": [{"member": "q = 0", "note": "In [Ge(C₆H₄NO₂)(OH)₃(H₂O)].", "B3LYP-D4": 1.953}, {"member": "q = −1", "note": "In [Ge(C₆H₄NO₂)(OH)₄]⁻.", "B3LYP-D4": 2.043}, {"member": "q = −2", "note": "In [Ge(C₆H₄NO₂)(OH)₅]²⁻.", "B3LYP-D4": 2.295}]}]}